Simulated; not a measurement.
{"formula": "DyAsSe", "space_group": "Pnma", "property": "band gap", "method": {"name": "HSE06, without phonons or spin–orbit coupling", "program": "our DFT code", "known_error": "In our tests HSE06 closed several narrow gaps, of up to 0.3 eV, and an optical one of 0.75 eV. A zero can also be false where the real crystal has a lower symmetry."}, "notes": ["The calculation keeps the crystal's symmetry, so it could miss a gap that needs orbitals or charges to order, or atoms to pair.", "The remaining notes are on the crystal's structure and ground state.", "Dy is calculated as trivalent, with its 4f electrons held in the core, so their moment and levels are left out. Its PAW file is pslibrary's, regenerated with an added f projector that was set by agreement with VASP."], "caution": "The crystal's structure or ground state is in some doubt; see the notes after the results.", "structure": {"cell": {"a": 17.468, "b": 3.886, "c": 3.929}, "sites": [["Dy", "4c", 0.1397, 0.25, 0.234], ["As", "4c", 0.0018, 0.25, 0.7123], ["Se", "4c", 0.3125, 0.25, 0.2364]], "relaxed_in": "r²SCAN", "starting_structure": "a calculated one from the Materials Project"}, "values": {"band_gap_eV": 0.0}, "ground_state": {"method": "r²SCAN", "program": "our DFT code", "energy_above_hull_meV_per_atom": 0, "band_gap_eV": 0.0, "magnetic_order_without_4f_moments": "none"}, "notes_on_the_results": {"notes": ["The bands touch, cross or nearly do, so any gap is under 0.05 eV.", "The band edges aren't followed once the gap has closed, so how far the bands overlap or have crossed is unknown.", "The remaining notes are on the crystal's structure and ground state.", "The ground state's bands, in r²SCAN, touch or overlap only slightly, and that functional can close a real gap."]}, "run_times": {"this_property": ["Our DFT code, HSE06 single point with band energies (12 atoms, 50 k-points, bands at 7 k-points): 4.1 min on 16 vCPUs (AMD EPYC)."]}}